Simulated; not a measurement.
{"formula": "La4Si2O7S3", "space_group": "I4_1/amd", "property": "point defect", "of": {"defect": "P on Si's site"}, "method": {"name": "r²SCAN supercell at one k-point, searched from several starting structures in PBEsol, corrected for its size, and set against HSE06's band edges", "program": "VASP 6.6.1, with our DFT code for the band edges and the permittivity, and pydefect 0.10.1 for the correction"}, "notes": ["Charges from +1 to −1 were calculated, in a supercell of 64 atoms whose images lie 11.2 Å apart. There, at one mean-value k-point, away from Γ, VASP relaxed eleven defect structures with PBEsol, and then, with r²SCAN, the best at each charge that the defect held. A relaxation stops, often at its first step in the second functional, once it is predicted to gain under 4 meV more in the first or 8 meV in the second, and that gain is counted. One that runs out of steps may have up to 50 meV left. The size correction (after Kumagai and Oba) uses a static permittivity of 17.3 to 18.4 by axis.", "The remaining notes are on the crystal's structure and ground state.", "The gap in r²SCAN is typically 20 to 30% too narrow, by our tests."], "caution": "Some of these results are doubtful; see the notes after them.", "values": {"host_band_gap_eV": 3.74, "stable_charges": [1, -1], "further_charges_may_be_stable": true, "transition_levels": [{"charges": "+1/-1", "above_valence_band_eV": 3.05, "below_conduction_band_eV": 0.69}], "formation_energy_with_fermi_level_at_valence_band_top_eV": {"+1": -1.25, "-1": 4.84}, "formation_energy_with_fermi_level_in_mid_gap_eV": 0.62, "growth_for_these_energies": {"favours_the_defect": "most", "chemical_potentials_from_elements_at_0_K_eV": {"P": -0.17, "Si": -1.79}, "in_equilibrium_with": ["solid La₁₀OS₁₄ from the Materials Project", "solid LaPO₄ from the Materials Project", "solid La₂OS₂ from the Materials Project", "solid LaPS from the Materials Project"]}}, "structure": {"origin_choice": 2, "cell": {"a": 12.159, "c": 14.443}, "sites": [["La", "16g", 0.1709, 0.4209, 0.875], ["La", "16h", 0, 0.0124, 0.3424], ["Si", "16h", 0, 0.1266, 0.0977], ["O", "8e", 0, 0.25, 0.1435], ["O", "16h", 0, 0.0264, 0.1742], ["O", "32i", 0.1164, 0.11, 0.044], ["S", "4a", 0, 0.75, 0.125], ["S", "4b", 0, 0.25, 0.375], ["S", "16f", 0.3506, 0, 0]], "relaxed_in": "r²SCAN", "starting_structure": "a measured one from the Crystallography Open Database"}, "ground_state": {"method": "r²SCAN", "program": "our DFT code", "energy_above_hull_meV_per_atom": 0, "magnetic_order": "none"}, "notes_on_the_results": {"notes": ["Aligned by the mean electrostatic potential, HSE06's valence-band top lies 0.42 eV below r²SCAN's, and its conduction-band bottom 0.32 eV above r²SCAN's, whose gap is 3.01 eV with the supercell's settings. Unless it is said below, a deep level stays put while those edges move, so its depth changes by that edge's shift.", "The level (+1/−1) is where those two charges cross, but the charge 0 may be stable between them, since the search for a trapped electron found only one that has at most a quarter of its orbital on any one atom, and whose depth this method can't give. Such a carrier can still be a small polaron that one atom shares with its neighbours. By r²SCAN or r²SCAN+rVV10, with the self-interaction taken out, most that we examined had over two thirds of their orbital on seven atoms. The charge of −1 may not be stable at all, since the state at a charge of 0 may lie lower.", "At a charge of +1, it has 4 O at 1.53 to 1.56 Å, where Si had 4 O at 1.63 Å. At a charge of −1, it has 3 O at 1.59 to 1.65 Å, where Si had 4 O at 1.63 Å (of which 1 O is now 3.30 Å away), and lies 1.2 Å off the site.", "Much of the conduction-band bottom lies on La, whose 4f levels r²SCAN misplaces, so the defect's levels are less sure than usual.", "These further numbers aren't settled. A state at a charge of 0 isn't counted, since a carrier might trap itself more deeply. If it is counted, then by r²SCAN's own states, at +1, 0 and −1, (+1/0) lies 1.06 eV inside the conduction band. At a charge of 0 the search for a trapped electron found one that is bound by 0.51 eV, but only 23% of it lies on its leading atom. The distortion that traps the electron costs 0.68 eV, so that its light would peak at 2.55 eV.", "O₂ is taken as no richer than at 1000 K and 1 bar, and all else is at 0 K. With the Fermi level less than 1.25 eV above the valence-band top its energy is below zero, so it would form until it had pushed the Fermi level back.", "Only the nearest neighbours are listed, so longer bonds may be left out. HSE06 often makes so wide a gap too narrow, by a few tenths of an eV or, in the widest, by over 2 eV, so levels may lie further from one edge or both than is given, and one just inside the true gap may be missed. The edges' error also passes into the formation energies of charged states, and of those with a shallow or localised carrier."], "on_the_method": {"known_error": "Twenty donors' levels were 0.15 eV from measured ones on average, but the seven deeper than 0.1 eV were 0.4 off and the worst 1.4; formation energies were 0.5 eV off for Schottky and Frenkel pairs, nearly all in halides, and a like calculation of neutral oxygen vacancies was 0.8 eV off."}}, "run_times": {"this_property": ["Our DFT code, r²SCAN single point (64 atoms, 2×2×2 k-mesh): 18 s on 4 vCPUs (AMD EPYC 9R45).", "Our DFT code, HSE06 single point with band energies (64 atoms, 2×2×2 k-mesh, bands at 1 k-point): 7.5 min on 32 vCPUs (Intel Xeon).", "Our DFT code, r²SCAN single point with band energies (64 atoms, 16 k-points, bands at 4 k-points): 15 s on 16 vCPUs (Intel Xeon).", "Our DFT code, r²SCAN DFPT Γ-point phonons, permittivity and Born charges with their ground state (64 atoms, 16 k-points, further k-points of its own for the field's response): 5.3 min on 16 vCPUs (AMD EPYC).", "pydefect, finite-size charge corrections, 20 runs: 2 to 3 s each on 4 vCPUs, summing to 52 s.", "Its runs, timed or not, include those on the perfect crystal, and any on an element, but not those behind its hull of competing phases."]}}